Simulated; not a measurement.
{"formula": "Pt2Ag3Zn4", "space_group": "C2/m", "property": "optical response and colour of a metal", "method": {"name": "r²SCAN", "program": "dft", "known_error": "In our tests on 21 metals, its reflectance near 633 nm missed the measured one by 4 percentage points in the median, but by 19 to 28 in copper, TiN and AuAl₂, and in an earlier test by 38 in VN."}, "notes": ["The spectrum is that of independent particles, without local fields or spin–orbit coupling. The free electrons' damping isn't calculated, but taken as 0.1 eV. The transitions between bands are smeared by 0.1 eV, and their lifetimes, which would smooth peaks and dips, are left out.", "A reflectance is a flat surface's at normal incidence, and the colour is that of its mirror reflection in daylight. They and ε are means over polarisations. The film is free-standing and has that mean ε, and the sunlight is AM1.5G. The sphere is far smaller than the wavelength, and a value for a range is a mean over photon energy.", "r²SCAN puts the filled d bands of Ag too high, so any transitions from them begin too low, in a true metal by some tenths of an eV.", "The lowest plasmon is taken as the first energy at which ε₁ rises through zero with an ε₂ under 2, or under 5 if that zero is sharp."], "values": {"unscreened_plasma_energy_of_free_electrons_eV": 6.88, "least_unscreened_plasma_energy_over_polarisations_eV": 5.76, "polarisation_of_plasmon_and_onset": "in the direction in which the crystal conducts best", "lowest_plasmon_eV": null, "interband_onset_eV": null, "reflectance_percent": {"450 nm": 48, "550 nm": 77, "633 nm": 81, "650 nm": 81}, "permittivity_at_633_nm": {"ε1": -17, "ε2": 9.5}, "interband_ε2": {"0.5 eV": 76, "0.75 eV": 56, "1 eV": 39, "1.25 eV": 21, "1.5 eV": 17, "2 eV": 8.2, "3 eV": 6.6, "5 eV": 5.4}, "plasmonic_quality_−ε1/ε2_at_633_nm": 1.8, "colour_CIELAB": {"L*": 90, "a*": -4, "b*": 22, "C*": 23}, "sunlight_absorbed_by_an_opaque_piece_percent": 24, "daylight_through_a_10_nm_film_percent": 42, "width_of_hyperbolic_range_eV": 0.0, "absorption_of_a_small_sphere_in_water_um2_per_um3": {"400 to 700 nm": 30, "700 to 1350 nm": 2.6}, "mean_interband_ε2_from_800_to_2500_nm": 39}, "structure": {"cell": {"a": 8.088, "b": 4.087, "c": 8.327, "beta": 99.52}, "sites": [["Pt", "4i", 0.3359, 0, 0.7883], ["Ag", "2a", 0, 0, 0], ["Ag", "4i", 0.3335, 0, 0.4315], ["Zn", "4i", 0.0016, 0, 0.3258], ["Zn", "4i", 0.3327, 0, 0.1094]], "relaxed_in": "r²SCAN", "starting_structure": "a calculated one from the Alexandria database"}, "ground_state": {"method": "r²SCAN", "program": "dft", "energy_above_hull_meV_per_atom": 63, "magnetic_order": "none"}, "notes_on_the_results": {"notes": ["The free electrons' plasma energy is 6.88 eV (7.9 at 4° from a, 6.8 along b and 5.8 nearly perpendicular to the ab plane). The plasmon is given for light polarised in the direction in which the crystal conducts best. That polarisation's ε₁ first rises through zero at 8.56 eV, but with an ε₂ of 3.1 that is too damped to count as a plasmon. With such a loss a zero counts only if its width is under a fifth of its energy, and this one's width is more than that energy. That polarisation has no plasmon up to 24 eV.", "Up to 8 eV, the mean ε₂ of the transitions between bands has a local peak of 8.3 at 3.8 eV. For light polarised in the direction in which the crystal conducts best, the ε₂ of the transitions between bands is already over 1 at 0.3 eV, the lowest energy that is looked at, so no onset is given.", "At 633 nm, by axis, ε is −19 + 6.3i at 7° from a, −18 + 11i along b and −16 + 11i nearly perpendicular to the ab plane. Depending on the polarisation, the reflectance runs from 77 to 88%, a contrast of 11 points.", "Between 0.5 and 5 eV, a small sphere of it in water absorbs with its most prominent peak at 2.69 eV, where its cross-section for each volume is 51 μm² per μm³ and ε is −4.7 + 5.1i for the polarisation that absorbs most. By 5 eV that cross-section has risen further, to 86. The sphere's plasmon needs ε₁ near −3.5 and a small ε₂.", "From 5.81 eV to 7.25 eV, ε₁ is negative for one polarisation and positive for another, and that is the widest of several such stretches. But to count as hyperbolic it has to be larger in size than ε₂ in both, and no such range is 0.05 eV wide. Within that stretch it comes nearest at 6.16 eV, where ε is −0.53 + 4.3i at 17° from a and 0.45 + 4.8i at 26° from c."]}, "run_times": {"this_property": ["r²SCAN single point with independent-particle optics (9 atoms, 484 k-points, 124 bands, k·p interpolation between the k-points): 2.5 min on 4 vCPUs (AMD EPYC)."]}}